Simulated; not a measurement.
{"formula": "La2Mg4PdAg", "space_group": "Amm2", "property": "plasma frequency and Fermi velocity", "method": {"name": "r²SCAN", "program": "The DFT code and BoltzTraP2 26.3.1", "known_error": "In our tests on 28 metals, its plasma frequencies missed the measured ones by 13% in the median and were mostly too high, most of all in the magnets Fe and FeSn, at 1.7 and 2.6 times the measured."}, "notes": ["BoltzTraP2 interpolated the bands from 1260 irreducible k-points. The sums over the Fermi surface are at 300 K, without spin–orbit coupling. The plasma frequency is Drude's, unscreened. All electrons are taken to have one mean free path λ, which isn't calculated. Correlations that make electrons heavier are left out."], "values": {"plasma_frequency_eV": 3.15, "rms_fermi_velocity_1e5_m_per_s": 4.36, "resistivity_times_mean_free_path_1e-16_ohm_m2": 23.0, "lowest_plasma_frequency_eV": 2.57, "highest_plasma_frequency_eV": 3.98, "resistivity_times_mean_free_path_along_best_axis_1e-16_ohm_m2": 15.0, "resistivity_times_mean_free_path_along_worst_axis_1e-16_ohm_m2": 32.6}, "structure": {"cell": {"a": 8.306, "b": 4.49, "c": 10.54}, "sites": [["La", "2a", 0, 0, 0], ["La", "2b", 0.5, 0, 0.1155], ["Mg", "4c", 0.1896, 0, 0.7101], ["Mg", "4c", 0.2984, 0, 0.4047], ["Pd", "2a", 0, 0, 0.2786], ["Ag", "2b", 0.5, 0, 0.8284]], "relaxed_in": "r²SCAN", "starting_structure": "a calculated one from the Open Quantum Materials Database"}, "ground_state": {"method": "r²SCAN", "program": "dft", "energy_above_hull_meV_per_atom": 2, "magnetic_order": "none"}, "notes_on_the_results": {"notes": ["The plasma frequency is 3.98 eV along b, 2.70 along a and 2.57 along c, with a root mean square of 3.15. On their own k-mesh, these sums have 0.49 states per eV and atom at the Fermi level.", "The resistivity times λ is 15.0 × 10⁻¹⁶ Ω m² along b, 30.1 along a and 32.6 along c, with a harmonic mean of 23.0."]}, "run_times": {"this_property": ["r²SCAN single point with band energies (8 atoms, 240 k-points, bands at 88 k-points): 30 s on 4 vCPUs (AMD EPYC).", "r²SCAN single point with band energies, 6 runs (8 atoms, 240 k-points): from 15 s (bands at 460 k-points) to 51 s (bands at 1,260 k-points) on 16 vCPUs, summing to 2.8 min.", "BoltzTraP2, band interpolation and Boltzmann transport, 4 runs (8 atoms, 6 bands): from 4 s (88 irreducible k-points) to 14 s (1,260 irreducible k-points) on 4 vCPUs (AMD EPYC), summing to 27 s.", "Together these used 49 vCPU-minutes."]}}